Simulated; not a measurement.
{"formula": "K3AlAs2", "space_group": "P-1", "property": "band gap", "method": {"name": "HSE06, without phonons or spin–orbit coupling, but for the values that name the coupling", "program": "dft", "known_error": "In our tests on 150 semiconductors to which it gave 1 to 4 eV, HSE06 missed the measured gap by 0.3 eV on average, and was up to about 1 eV too narrow in ionic ones."}, "values": {"band_gap_eV": 1.16, "gap_type": "direct", "valence_top_at": "Γ", "conduction_bottom_at": "Γ", "least_direct_gap_eV": 1.16, "band_gap_with_spin_orbit_eV": 1.16}, "structure": {"cell": {"a": 8.983, "b": 12.05, "c": 15.443, "alpha": 96.96, "beta": 106.77, "gamma": 108}, "sites": [["K", "2i", 0.0122, 0.2611, 0.317], ["K", "2i", 0.0182, 0.101, 0.6941], ["K", "2i", 0.0698, 0.3923, 0.5897], ["K", "2i", 0.1531, 0.5812, 0.9757], ["K", "2i", 0.1701, 0.0747, 0.1562], ["K", "2i", 0.2157, 0.5809, 0.257], ["K", "2i", 0.3061, 0.8743, 0.9796], ["K", "2i", 0.3323, 0.7443, 0.6179], ["K", "2i", 0.3847, 0.3994, 0.8519], ["K", "2i", 0.3994, 0.8793, 0.4155], ["K", "2i", 0.4198, 0.0698, 0.7543], ["K", "2i", 0.4643, 0.4178, 0.3086], ["Al", "2i", 0.0867, 0.2318, 0.9468], ["Al", "2i", 0.1683, 0.1109, 0.5098], ["Al", "2i", 0.4173, 0.3559, 0.5088], ["Al", "2i", 0.4287, 0.2815, 0.0771], ["As", "2i", 0.1337, 0.9061, 0.54], ["As", "2i", 0.172, 0.7942, 0.1586], ["As", "2i", 0.2269, 0.373, 0.0948], ["As", "2i", 0.2775, 0.1284, 0.9315], ["As", "2i", 0.2852, 0.5112, 0.4614], ["As", "2i", 0.3023, 0.6635, 0.8147], ["As", "2i", 0.3071, 0.1582, 0.3916], ["As", "2i", 0.3661, 0.2797, 0.646]], "relaxed_in": "r²SCAN+rVV10", "starting_structure": "a measured one from the Crystallography Open Database"}, "ground_state": {"method": "r²SCAN+rVV10", "program": "dft", "energy_above_hull_meV_per_atom": 0, "band_gap_eV": 0.83, "magnetic_order": "none"}, "notes_on_the_results": {"notes": ["Spin–orbit coupling doesn't change the gap in r²SCAN on this structure, and so is taken not to change HSE06's."]}, "run_times": {"this_property": ["HSE06 single point with band energies (48 atoms, 4 k-points, bands at 6 k-points): 2.7 min on 32 vCPUs (Intel Xeon).", "r²SCAN single point, 2 runs (48 atoms): 19 s (8 k-points) and 29 s (30 k-points) on 16 vCPUs.", "r²SCAN single point with band energies, 2 runs (48 atoms, 18 k-points): 20 s (bands at 7 k-points) and 2.4 min (bands at 94 k-points) on 16 vCPUs.", "r²SCAN+SOC single point with band energies (48 atoms, 12 k-points, with a search for the band edges over many further k-points): 3.9 min on 16 vCPUs (Intel Xeon).", "Together these used 3.4 vCPU-hours.", "Of these, the runs added for a study of the band edges with spin–orbit coupling (methods run: r²SCAN, r²SCAN+SOC) used 2.0 vCPU-hours.", "A calculation may also rest on runs that weren't added for it."]}}